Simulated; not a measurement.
{"formula": "C7H7LiO4", "space_group": "P2_1/c", "property": "spin–orbit splittings at the band edges", "method": {"name": "r²SCAN with spin–orbit coupling", "program": "dft", "known_error": "In our tests on 11 semiconductors with no atom heavier than tellurium, r²SCAN's split-off energies were typically 5% under the measured ones (in Carrier and Wei, arXiv:cond-mat/0403409), while its gaps are usually too narrow, and its spin splittings have had only one test against measurement (Sakano et al., arXiv:1205.3005)."}, "notes": ["The bands, and so the gap, were made self-consistent with spin–orbit coupling, with no atom moved.", "The crystal has an inversion, which with time reversal keeps every level twofold, so no band's spins are split.", "The remaining notes are on the crystal's structure and ground state.", "The gap in r²SCAN+rVV10 is typically 20 to 30% too narrow, by our tests."], "values": {"r²SCAN_gap_without_the_coupling_eV": 3.47, "r²SCAN_gap_with_the_coupling_eV": 3.47, "valence_top_at": "Γ", "conduction_bottom_at": "Γ", "valence_spin_splitting_meV": 0, "valence_spin_splitting_coefficient_α_eV_Å": 0, "conduction_spin_splitting_meV": 0, "conduction_spin_splitting_coefficient_α_eV_Å": 0}, "structure": {"cell": {"a": 12.871, "b": 4.673, "c": 12.708, "beta": 109.86}, "sites": [["Li", "4e", 0.0037, 0.0501, 0.3523], ["H", "4e", 0.0959, -0.0215, 0.8491], ["H", "4e", 0.142, 0.2192, 0.7897], ["H", "4e", 0.1816, 0.6048, 0.7142], ["H", "4e", 0.2864, 0.5833, 0.4201], ["H", "4e", 0.3888, 0.0628, 0.7808], ["H", "4e", 0.4401, 0.2303, 0.4696], ["H", "4e", 0.488, -0.034, 0.6497], ["C", "4e", 0.1549, 0.7183, 0.5386], ["C", "4e", 0.2509, 0.5212, 0.5711], ["C", "4e", 0.2837, 0.118, 0.1757], ["C", "4e", 0.309, 0.0347, 0.9982], ["C", "4e", 0.3673, 0.177, 0.7019], ["C", "4e", 0.3949, 0.2298, 0.0261], ["C", "4e", 0.4224, 0.1235, 0.6274], ["O", "4e", 0.0737, 0.1379, 0.7946], ["O", "4e", 0.1136, 0.7035, 0.938], ["O", "4e", 0.1165, 0.7061, 0.1145], ["O", "4e", 0.2353, 0.0538, 0.2519]], "relaxed_in": "r²SCAN+rVV10", "starting_structure": "a measured one from the Crystallography Open Database"}, "ground_state": {"method": "r²SCAN+rVV10", "program": "dft", "energy_above_hull_meV_per_atom": 133, "magnetic_order": "none"}, "notes_on_the_results": {"notes": ["Without the coupling, neither edge is a threefold level that lies clear of the other bands, so no split-off energy is given."]}, "run_times": {"this_property": ["r²SCAN single point, 2 runs (76 atoms): 10 s (16 k-points) and 19 s (60 k-points) on 16 vCPUs (AMD EPYC).", "r²SCAN single point with band energies, 2 runs (76 atoms, 16 k-points): 11 s (bands at 5 k-points) and 23 s (bands at 55 k-points) on 16 vCPUs (AMD EPYC).", "r²SCAN+SOC single point with band energies (76 atoms, 16 k-points, with a search for the band edges over many further k-points): 41 s on 16 vCPUs (AMD EPYC).", "Together these used 28 vCPU-minutes."]}}